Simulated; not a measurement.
{"material": "amorphous SiO₂/largely crystalline HfO₂ with an oxide layer of 75% Lu and 25% Sn", "family": "dipole layers between amorphous silica and largely crystalline hafnia", "design": {"dopant": "Sn", "codopant": "Lu", "share": 75}, "added_cations_1e14_per_cm2": {"Lu": 5.44, "Sn": 1.81}, "method": "Learned potentials made this structure. NEP89 quenched the two films, and PET-MAD relaxed them, and then, with every mass set to 25 u, melted the middle of the stack at 5000 K, held it at 3200 K for 4.5 ps, cooled it to 1400 K in 9 ps and then to 100 K, and relaxed it. r²SCAN at 500 eV (PAW, Γ point, dipole correction) then relaxed it for up to 12 steps, towards 0.12 eV/Å. Atoms tagged 0 stayed where the potentials put them, and those tagged 2 moved as one body. The undoped stacks' and crystalline oxides' values were calculated beforehand in the DFT code, with the same PAW files. A threshold shift is the vacuum step of a blank, which is the same stack with a layer of HfO₂, less this stack's.", "check_against_measurements": "This method missed its check: for six elements, differences between mean shifts were 0.32 V off, where 0.25 was allowed and predicting no change gives 0.44. That supports a large change's direction, and not its size. The other quantities are unchecked. No measured shift was compared for Lu. No measured shift was compared for Sn.", "limits": "There is no silicon channel, gate metal or fixed charge, and the layer was put at the interface by hand. The potentials have no explicit long-range electrostatics. PET-MAD's energies favour large dipoles more than r²SCAN's do, so it probably exaggerates differences between layers. The slab's free faces can set its gap. The melt's height is fixed by an assumed volume for each oxide, which the added thickness mostly repeats.", "note": "This is one small glass. Its step scatters from glass to glass by 0.6 to 1.2 V, depending on the layer, so only the mean of many is a prediction. A state's shares are as the DFT code divides it among the atoms, and another division would give other shares.", "zero_of_the_shifts": "The blank only adds HfO₂ to HfO₂, which should shift nothing, yet its vacuum step lies 0.26 ± 0.05 V from that of the stack with no layer, for an unknown cause. So the zero of these shifts is unsure by about that much, and those from the blank were mostly more negative than the measured ones.", "threshold_shift_of_all_cells_V": {"mean": -0.332, "standard_error": 0.072, "cells": 120, "mean_from_the_stack_with_no_layer": -0.061}, "left_out_of_the_mean_because": "the gap was under 0.2 eV", "r2SCAN": {"vacuum_step_hafnia_less_silica_eV": -0.734, "slab_gap_eV": 0.008, "highest_filled_state_shares": {"O": 0.96, "Si": 0.0, "Hf": 0.04, "Lu": 0.0, "Sn": 0.01}, "lowest_empty_state_shares": {"O": 0.65, "Si": 0.01, "Hf": 0.01, "Lu": 0.04, "Sn": 0.29}, "threshold_shift_V": -0.556, "largest_force_left_eV_per_angstrom": 0.118, "dopants": {"Lu": {"effective_coordination_number": 5.77, "oxygen_bond_angstrom": 2.207, "share_of_its_oxygens_on_Si": 0.24, "share_of_its_oxygens_on_Hf": 0.76}, "Sn": {"effective_coordination_number": 3.83, "oxygen_bond_angstrom": 2.035, "share_of_its_oxygens_on_Si": 0.25, "share_of_its_oxygens_on_Hf": 0.5}}, "Si_O_Si_bridges": 43, "oxygens_on_one_Si": 10, "O_O_bonds": 0}, "structure_from_the_learned_potentials": {"cell_angstrom": [10.5, 10.5, 29.0], "elements": "O Si O Si O O O Si Si Si Si O O O O O O O Si O O O O O O O O Si Si O O O Si Si Si Si O O O O O Si O Si Si O O Si O O O Si Si Si O O Si O O O O O O O O O O Si Si O O Si O O O Hf Hf O O O O Hf Hf O O Hf O O O Hf Hf O Hf O O O O O O Hf Hf Hf O Hf Hf O O O O O O O O O Hf Hf Hf O O O O Hf Hf O O O Hf O O Hf O Hf Hf O Hf O O O O Hf O O O O Lu O O O O O Lu O O O Lu O O Lu Lu O Lu Sn O Sn O", "tags": "000111001000100001110011001000101100001100001110000111111100111110111110122111221122221221111121112222111211111111122221222222111121212122122222111111111111111111111", "positions_angstrom": [[5.39, 8.342, 5.699], [2.246, 3.444, 5.782], [2.34, 6.485, 7.767], [2.015, 1.295, 11.132], [9.134, 5.133, 10.544], [4.844, 9.948, 12.792], [1.194, 2.421, 5.065], [0.856, 8.887, 6.281], [8.971, 4.055, 9.337], [4.861, 2.137, 6.397], [2.404, 6.354, 6.137], [0.125, 1.775, 7.39], [9.423, 9.689, 10.483], [1.341, 10.381, 5.843], [5.27, 7.155, 8.014], [6.27, 3.005, 6.409], [5.158, 4.375, 8.257], [3.553, 3.706, 9.988], [3.593, 3.852, 11.601], [4.312, 1.024, 16.761], [3.773, 2.955, 5.49], [7.704, 4.504, 8.293], [7.945, 9.412, 12.864], [0.894, 6.535, 11.778], [3.962, 6.274, 5.769], [1.108, 8.76, 7.878], [2.586, 7.486, 9.979], [6.443, 4.4, 7.262], [5.823, 9.786, 6.312], [7.312, 9.922, 5.723], [7.236, 0.362, 10.046], [1.628, 7.661, 5.542], [6.143, 2.992, 13.193], [10.25, 3.039, 16.473], [0.986, 2.712, 8.37], [5.941, 8.342, 8.87], [6.418, 5.698, 6.27], [5.719, 9.681, 7.941], [5.863, 2.52, 9.961], [8.941, 7.416, 11.478], [4.353, 1.982, 7.948], [0.433, 1.247, 5.886], [5.031, 0.62, 5.839], [8.786, 10.09, 6.276], [9.183, 8.96, 11.944], [5.076, 8.686, 10.28], [0.482, 1.752, 15.735], [1.553, 7.498, 8.78], [9.752, 8.802, 6.013], [9.444, 0.815, 5.424], [1.853, 4.984, 5.447], [2.511, 6.839, 11.46], [10.019, 6.471, 10.791], [4.106, 9.343, 11.501], [2.676, 2.583, 11.996], [5.031, 3.799, 12.303], [7.189, 1.877, 10.567], [3.106, 5.395, 11.84], [0.121, 3.906, 9.017], [8.699, 10.322, 7.891], [7.523, 8.345, 9.179], [3.833, 3.81, 16.601], [7.192, 4.068, 13.823], [0.138, 6.923, 9.356], [1.587, 1.821, 9.607], [2.088, 3.343, 7.381], [9.521, 5.617, 13.653], [8.264, 9.816, 9.367], [4.685, 3.09, 9.064], [8.499, 2.647, 9.97], [7.09, 2.086, 12.158], [5.295, 6.881, 6.412], [6.505, 2.283, 18.181], [7.744, 0.491, 23.931], [7.416, 9.241, 22.118], [2.478, 5.304, 17.208], [7.726, 9.283, 19.641], [6.293, 9.285, 18.212], [10.185, 0.496, 23.88], [4.887, 9.248, 21.921], [8.206, 6.012, 17.418], [2.66, 2.122, 16.297], [1.053, 3.991, 22.406], [2.493, 3.99, 23.933], [4.934, 7.496, 23.88], [8.89, 5.741, 23.506], [5.78, 5.625, 18.086], [7.744, 3.991, 23.935], [2.166, 2.241, 22.119], [2.215, 2.343, 19.746], [4.727, 0.195, 14.673], [0.716, 6.163, 17.887], [7.377, 5.802, 19.407], [3.732, 9.682, 19.055], [2.494, 0.49, 23.933], [1.362, 0.508, 20.313], [10.464, 8.94, 12.904], [1.166, 3.824, 16.703], [7.416, 2.242, 22.119], [3.638, 5.74, 23.508], [3.639, 9.24, 23.506], [6.303, 3.993, 22.408], [8.942, 0.56, 19.434], [5.008, 3.784, 18.548], [1.992, 9.217, 19.694], [2.166, 9.241, 22.118], [4.156, 2.045, 19.405], [9.389, 10.341, 15.436], [6.764, 7.413, 15.332], [1.754, 1.511, 17.988], [1.286, 7.476, 20.328], [3.088, 4.333, 18.975], [9.047, 7.173, 19.52], [9.466, 2.435, 17.77], [8.05, 2.383, 19.458], [1.052, 0.491, 22.407], [8.89, 2.242, 23.508], [10.185, 3.996, 23.877], [10.139, 2.248, 21.922], [1.008, 3.785, 20.342], [7.744, 7.491, 23.932], [1.054, 7.491, 22.405], [8.889, 9.241, 23.507], [2.494, 7.49, 23.931], [10.138, 9.25, 21.921], [10.137, 5.75, 21.921], [5.168, 0.476, 18.524], [3.111, 0.042, 10.914], [6.525, 0.438, 20.21], [9.656, 7.384, 17.528], [2.166, 5.74, 22.118], [7.94, 9.13, 14.848], [6.303, 7.491, 22.407], [2.736, 0.943, 14.681], [6.303, 0.491, 22.406], [6.654, 7.535, 20.25], [7.416, 5.74, 22.12], [10.185, 7.496, 23.877], [1.084, 9.03, 17.827], [3.639, 2.24, 23.508], [4.888, 2.247, 21.924], [4.934, 3.995, 23.879], [4.934, 0.493, 23.879], [4.887, 5.75, 21.923], [5.527, 7.689, 17.032], [3.462, 7.075, 17.618], [8.795, 4.302, 19.649], [1.332, 8.983, 14.965], [8.771, 9.135, 17.826], [6.325, 4.048, 20.154], [10.09, 0.314, 17.47], [9.229, 3.82, 15.54], [4.203, 8.919, 15.782], [0.806, 0.878, 12.055], [8.011, 5.689, 15.229], [9.4, 7.491, 15.492], [1.999, 6.435, 15.472], [0.127, 5.616, 19.849], [0.482, 7.137, 14.054], [5.403, 2.036, 14.214], [0.666, 0.254, 14.077], [9.309, 3.607, 13.361], [6.49, 10.209, 15.444], [2.444, 8.277, 16.359], [3.224, 8.07, 12.222]]}, "structure_after_r2SCAN": {"cell_angstrom": [10.5, 10.5, 29.0], "elements": "O Si O Si O O O Si Si Si Si O O O O O O O Si O O O O O O O O Si Si O O O Si Si Si Si O O O O O Si O Si Si O O Si O O O Si Si Si O O Si O O O O O O O O O O Si Si O O Si O O O Hf Hf O O O O Hf Hf O O Hf O O O Hf Hf O Hf O O O O O O Hf Hf Hf O Hf Hf O O O O O O O O O Hf Hf Hf O O O O Hf Hf O O O Hf O O Hf O Hf Hf O Hf O O O O Hf O O O O Lu O O O O O Lu O O O Lu O O Lu Lu O Lu Sn O Sn O", "tags": "000111001000100001110011001000101100001100001110000111111100111110111110122111221122221221111121112222111211111111122221222222111121212122122222111111111111111111111", "positions_angstrom": [[5.39, 8.342, 5.699], [2.246, 3.444, 5.782], [2.34, 6.485, 7.767], [2.034, 1.349, 11.14], [9.141, 5.104, 10.553], [4.966, 9.914, 12.745], [1.194, 2.421, 5.065], [0.856, 8.887, 6.281], [8.976, 4.053, 9.316], [4.861, 2.137, 6.397], [2.404, 6.354, 6.137], [0.125, 1.775, 7.39], [9.495, 9.648, 10.439], [1.341, 10.381, 5.843], [5.27, 7.155, 8.014], [6.27, 3.005, 6.409], [5.158, 4.375, 8.257], [3.59, 3.683, 10.0], [3.64, 3.868, 11.602], [4.489, 0.936, 16.672], [3.773, 2.955, 5.49], [7.704, 4.504, 8.293], [8.155, 9.415, 12.898], [0.97, 6.458, 11.715], [3.962, 6.274, 5.769], [1.108, 8.76, 7.878], [2.603, 7.534, 9.96], [6.443, 4.4, 7.262], [5.823, 9.786, 6.312], [7.312, 9.922, 5.723], [7.281, 0.327, 10.076], [1.628, 7.661, 5.542], [6.205, 2.976, 13.159], [10.446, 2.916, 16.326], [0.986, 2.712, 8.37], [5.941, 8.342, 8.87], [6.418, 5.698, 6.27], [5.719, 9.681, 7.941], [5.891, 2.49, 9.947], [9.017, 7.391, 11.494], [4.353, 1.982, 7.948], [0.433, 1.247, 5.886], [5.031, 0.62, 5.839], [8.786, 10.09, 6.276], [9.33, 8.937, 11.915], [5.068, 8.695, 10.262], [0.679, 1.649, 15.591], [1.553, 7.498, 8.78], [9.752, 8.802, 6.013], [9.444, 0.815, 5.424], [1.853, 4.984, 5.447], [2.576, 6.846, 11.416], [10.06, 6.428, 10.779], [4.139, 9.35, 11.499], [2.679, 2.634, 12.015], [5.083, 3.787, 12.303], [7.232, 1.859, 10.525], [3.217, 5.428, 11.81], [0.121, 3.906, 9.017], [8.699, 10.322, 7.891], [7.526, 8.333, 9.184], [4.065, 3.698, 16.443], [7.293, 4.055, 13.757], [0.146, 6.892, 9.341], [1.608, 1.841, 9.615], [2.088, 3.343, 7.381], [9.689, 5.497, 13.559], [8.296, 9.787, 9.364], [4.71, 3.078, 9.059], [8.529, 2.622, 9.912], [7.192, 2.122, 12.119], [5.295, 6.881, 6.412], [6.734, 2.136, 18.033], [8.044, 0.298, 23.806], [7.716, 9.048, 21.993], [2.707, 5.166, 17.044], [7.987, 9.157, 19.547], [6.61, 9.185, 18.075], [10.485, 0.302, 23.755], [5.188, 9.054, 21.797], [8.449, 5.886, 17.328], [2.858, 2.028, 16.16], [1.354, 3.797, 22.282], [2.793, 3.796, 23.808], [5.234, 7.302, 23.755], [9.19, 5.548, 23.382], [6.024, 5.456, 17.998], [8.044, 3.797, 23.81], [2.467, 2.047, 21.994], [2.478, 2.146, 19.621], [4.939, 0.116, 14.652], [0.965, 6.016, 17.762], [7.647, 5.633, 19.302], [4.035, 9.493, 18.882], [2.794, 0.296, 23.808], [1.666, 0.294, 20.176], [10.677, 8.88, 12.783], [1.347, 3.735, 16.513], [7.716, 2.049, 21.994], [3.939, 5.547, 23.383], [3.94, 9.046, 23.382], [6.604, 3.799, 22.283], [9.18, 0.472, 19.365], [5.246, 3.622, 18.41], [2.318, 9.001, 19.581], [2.466, 9.048, 21.993], [4.415, 1.881, 19.308], [9.689, 10.162, 15.435], [6.966, 7.377, 15.346], [1.941, 1.408, 17.853], [1.592, 7.275, 20.209], [3.309, 4.152, 18.804], [9.33, 6.978, 19.416], [9.672, 2.338, 17.63], [8.272, 2.275, 19.32], [1.353, 0.298, 22.282], [9.19, 2.048, 23.383], [10.485, 3.803, 23.752], [10.439, 2.055, 21.798], [1.29, 3.59, 20.232], [8.045, 7.297, 23.807], [1.354, 7.298, 22.28], [9.189, 9.047, 23.382], [2.794, 7.296, 23.806], [10.438, 9.057, 21.796], [10.438, 5.556, 21.796], [5.444, 0.338, 18.384], [3.108, 0.07, 10.991], [6.75, 0.267, 20.104], [9.93, 7.265, 17.46], [2.466, 5.546, 21.993], [8.141, 9.078, 14.868], [6.604, 7.298, 22.282], [2.936, 0.825, 14.572], [6.603, 0.297, 22.281], [6.916, 7.375, 20.124], [7.717, 5.547, 21.996], [10.485, 7.303, 23.752], [1.36, 8.875, 17.732], [3.939, 2.047, 23.384], [5.189, 2.053, 21.799], [5.234, 3.802, 23.754], [5.235, 0.299, 23.754], [5.188, 5.556, 21.798], [5.729, 7.54, 17.075], [3.671, 6.916, 17.526], [9.07, 4.153, 19.537], [1.6, 8.838, 14.85], [9.087, 9.013, 17.802], [6.606, 3.843, 20.028], [10.391, 0.214, 17.47], [9.368, 3.633, 15.374], [4.475, 8.829, 15.76], [0.781, 0.961, 12.055], [8.162, 5.645, 15.208], [9.613, 7.357, 15.4], [2.253, 6.321, 15.331], [0.414, 5.424, 19.722], [0.692, 7.059, 13.973], [5.524, 2.008, 14.195], [0.885, 0.12, 14.029], [9.309, 3.563, 13.271], [6.757, 10.267, 15.381], [2.706, 8.152, 16.257], [3.256, 8.074, 12.21]]}, "run_times": ["melt and quench of 2 cells with the learned potential PET-MAD, 64 runs (165 atoms): 3,863 to 7,156 s each on 4 vCPUs (AMD EPYC).", "r²SCAN relaxation, 128 runs (165 atoms): 141 to 1,082 s each on 16 vCPUs (AMD EPYC, Intel Xeon).", "HSE06 single point, 4 runs (165 atoms): 471 to 678 s each on 16 vCPUs (AMD EPYC)."]}